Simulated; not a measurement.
{"step": "ZnBr2* → ZnBr* + Br*", "face": "Mo(110)", "about": "Part of a network of reactions for the thermal atomic layer deposition of Mo on itself. The slab was cut from the crystal at rev-vdW-DF2's lattice (a = 3.149 Å), and is 6.7 Å thick, with its lowest 50% of atoms held. In rev-vdW-DF2's tests of this slab with Cl, CO and an adatom, a finer k-mesh than the energies' moved an energy of adsorption by up to 0.03 eV (1.5%), a wider cell (where the site was the same) by 0.02 eV (0.8%), and more held layers by 0.02 eV (0.9%), where the percentages are of those energies' mean size. ", "method": "Plane-wave PAW DFT in our DFT code. rev-vdW-DF2 made the structures and vibrations, from starts that learned potentials proposed, and r²SCAN+rVV10, optB88-vdW and RPBE are single points on those structures. optB88-vdW is close kin to rev-vdW-DF2, so their agreement shows little, and RPBE has no dispersion, so it binds large fragments too weakly. A star marks what is adsorbed. Each fragment is alone in its cell on a clean face, where a film that grows is crowded and rough. Energies are electronic, with no zero-point energy unless they say so. The slab is Mo64, with its lowest 32 atoms held, in a cell of 1.12 nm² by 27.5 Å, with a dipole correction. Its k-mesh is 2×2 shifted for structures and 3×3 for energies, which are extrapolated from a Gaussian smearing of 0.2 eV. Each energy had a search for lower electronic states. rev-vdW-DF2's also tested for a magnet, and the other methods have spin only where it found one. Wavenumbers are with the slab held still, so by the reduced mass the stretch of a bond to one of its atoms is too low, by up to about half where that atom is much the lighter. Reactants and products are each at their lowest found, and apart, from runs that aren't among those timed here. Free molecules and solids were relaxed in rev-vdW-DF2 too, in cells and meshes of their own, and each method has one cutoff for them and the slab. Atoms count as bonded within 1.22 times the sum of their covalent radii plus 0.1 Å, and hollows of different stacking aren't told apart.", "search": "The learned potential PET-MAD began 36 scans and 80 guesses with the bonds half made, and refined the lowest. Another learned potential climbed from 32 copies of the lowest tops. DFT tried 4 of the lowest paths, and a lower one may exist. Moves between sites and conformers are taken to be faster than the step. One calculator jumped between all these structures, which is the likely cause of any warning on its trajectory's energy.", "known_errors": ["Against 15 barriers of small molecules on Ru, Rh, Ir and NiAl, derived from measurements (three are those of functionals that match molecular beams, one of them RPBE), the mean absolute error was 0.41 eV (46% of the mean size) in rev-vdW-DF2, 0.50 (55%) in r²SCAN+rVV10, 0.35 (39%) in optB88-vdW and 0.16 (18%) in RPBE. On average rev-vdW-DF2 put the 7 from the gas 0.56 eV (77%) too low, the 5 splittings on the surface 0.29 eV (31%) too low and the 3 recombinations 0.28 eV (22%) too high. In rev-vdW-DF2, 29 differences between them of over 0.2 eV (0.87 on average) were 58% off, and 86% had the right sign. So rev-vdW-DF2 missed our pass mark (0.2 eV and 25%, with differences under 50% off and 85% right in sign). RPBE met it. Trends between faces are barely tested. No measured case had a halogen, a precursor or a large ligand, or was on Mo or a silicide.", "In all 26 whole reactions that were checked against tabulated enthalpies (of metal halides, carbonyls and RuO₄), all four methods put the way from the gaseous precursor to the film too far uphill, by a mean 1.6 to 1.9 eV a molecule (47% to 57% of the mean size). Their spread doesn't show this error, and how it's shared among the steps is unknown.", "A random 162 steps were searched again on PET-MAD alone, about three times as hard and from another seed. In rev-vdW-DF2 its top was over 0.1 eV lower (about 14% of a typical barrier) in 24, and that much higher in 11. Only 10 of the lower ones were converged saddles that lead to the products, and those were at most 0.5 eV lower.", "As a test of the program alone, VASP made r²SCAN+rVV10 single points on the same structures for 1099 steps of smaller fragments without spin. Its barriers differed from our DFT code's by a mean 0.004 eV (0.6% of their mean size), and by at most 0.03."], "outcome": "On the lowest proposed path DFT found no saddle, and its start relaxed straight to the products. The top is no stationary point: DFT relaxed it with its reacting coordinates held where PET-MAD's path was highest, and with springs on any other bond within the adsorbate that was about to part.", "in_rev-vdW-DF2": {"apart": {"ZnBr*": "Zn to 3 Mo; Br to 1 Mo", "Br*": "Br to 3 Mo"}, "along_the_path": {"top": {"eV_against_the_top_on_the_structures_mesh": 0.0, "parting_Zn1–Br2_Å": 2.8, "bonded": "Zn to 3 Mo; Br to 3 Mo"}, "after": {"eV_against_the_top_on_the_structures_mesh": -0.28, "parting_Zn1–Br2_Å": 4.61, "bonded": "Zn to 3 Mo; Br to 3 Mo"}}, "at_the_top": {"bonds_to_the_slab_Å": {"Zn1–Mo(s)": [2.7, 2.77, 2.86], "Br2–Mo(s)": [2.65, 2.71, 2.71]}, "own_bonds_Å": {"Zn1–Br2": 2.8, "Zn1–Br3": 2.21}, "bader_charge_e": -0.67, "bader_charges_e": {"Zn1": 0.3, "Br2": -0.49, "Br3": -0.48}, "work_function_eV": {"clean": 4.84, "with_it": 5.39}, "d_band_centre_of_the_bonded_atoms_when_clean_eV": -0.21, "largest_move_of_a_slab_atom_Å": 0.1, "wavenumbers_cm-1": "33i 18i 40 67 83 102 119 157 334", "structure_Å": "Zn1 0.00 0.00 2.24; Br2 -0.97 2.63 2.12; Br3 -0.42 -0.36 4.39; Mo(s) -1.53 -0.88 -0.01; Mo(s) 1.25 -0.88 0.01; Mo(s) 0.39 1.67 0.06; Mo(s) -2.45 1.72 0.03; Mo(s) -0.61 4.30 0.02"}}, "notes": ["ZnBr2* has no energy, as it relaxed to ZnBr* + Br*.", "No barrier was sought between the gas and its adsorbed state."], "run_times": ["a search for a fragment's poses with the learned potential PET-MAD (67 atoms): 235 s on 16 vCPUs (AMD EPYC).", "a search for a step's saddles with the learned potential PET-MAD (67 atoms): 1,554 s on 16 vCPUs (AMD EPYC).", "rev-vdW-DF2 search for a saddle and its ends in our DFT code, with the learned potential PET-MAD choosing the steps (67 atoms): 2,273 s on 16 vCPUs (AMD EPYC).", "rev-vdW-DF2 relaxation of a slab in our DFT code (64 atoms): 29 s on 16 vCPUs (AMD EPYC).", "rev-vdW-DF2 single point on a slab in our DFT code, with a search for lower electronic states, 3 runs (64 to 67 atoms): 26 to 371 s each on 16 vCPUs (AMD EPYC).", "r²SCAN+rVV10 single point on a slab in our DFT code, with a search for lower electronic states, 2 runs (64 to 67 atoms): 130 to 138 s each on 16 vCPUs (AMD EPYC).", "optB88-vdW single point on a slab in our DFT code, with a search for lower electronic states, 2 runs (64 to 67 atoms): 62 to 96 s each on 16 vCPUs (AMD EPYC, Intel Xeon).", "RPBE single point on a slab in our DFT code, with a search for lower electronic states, 2 runs (64 to 67 atoms): 35 to 88 s each on 16 vCPUs (AMD EPYC, Intel Xeon).", "searches for saddles and their ends with a learned potential, and not DFT (67 atoms): 93 s on one shared H100.", "rev-vdW-DF2 relaxation of a held top in our DFT code, with the learned potential PET-MAD choosing the steps (67 atoms): 606 s on 16 vCPUs (AMD EPYC).", "rev-vdW-DF2 force constants of an adsorbate by finite differences in our DFT code (67 atoms): 295 s on 16 vCPUs (AMD EPYC)."]}